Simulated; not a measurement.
{"formula": "Zn0.75Fe0.25V2O4", "space_group": "I4_1/a", "property": "random alloy", "of": {"alloy": "Zn1-xFexV2O4", "x": 0.25}, "method": {"name": "r²SCAN+U (U = 2.5 eV on Fe and 1 eV on V) on a special quasirandom cell of 112 atoms, at 0 K and without the entropy of mixing; the gap is HSE06's without spin–orbit coupling, from that cell's highest filled level to its lowest empty one", "program": "The DFT code, and icet 4.0 for the arrangement", "known_error": "In our tests on 44 magnetic insulators of 3d metals, HSE06 missed the measured gap, mostly an edge of absorption, by 0.7 eV on average, and was usually too wide."}, "notes": ["The gap is that of one small arrangement, whose outermost levels may lie on a few atoms, so it can differ in a larger cell.", "In our tests two codes' mixing energies differed by up to 1.3 meV per atom, which here would be 0.05 eV in the interaction parameter.", "r²SCAN+U can choose the wrong magnetic order for an end member, or give one to a crystal that really has none.", "The cell holds only 4 Fe atoms, so it is a rough stand-in for a random alloy.", "The distances are means over each shared site's 4 nearest atoms.", "The formation energy is relative to hcp Zn, Fe's fitted energy, V's fitted energy and O₂'s fitted energy."], "structure": {"origin_choice": 2, "cell": {"a": 5.997, "c": 8.322}, "sites": [[{"Zn": 0.75, "Fe": 0.25}, "4a", 0, 0.25, 0.125], ["V", "8d", 0, 0, 0.5], ["O", "16f", 0.0078, 0.0209, 0.7401]], "relaxed_in": "r²SCAN+U", "starting_structure": "one between the relaxed ZnV2O4 and FeV2O4, both begun in the structure of ZnV2O4, which is a measured one from the Crystallography Open Database"}, "values": {"band_gap_eV": 2.21, "mixing_energy_meV_per_atom": 1.3, "interaction_parameter_eV_per_shared_site": 0.049, "formation_energy_eV_per_atom": -2.316, "net_spin_moment_μB_per_atom": null, "mean_sizes_of_spin_moments_in_atomic_spheres_μB": {"Fe": 3.33, "V": 1.5}, "density_g_per_cm3": 5.08, "volume_Å3_per_atom": 10.69, "volume_above_vegards_law_percent": 0.1, "mean_nearest_neighbour_distances_Å": {"Zn–O": 1.97, "Fe–O": 2.0}}, "ground_state": {"method": "r²SCAN+U", "program": "dft", "energy_above_hull_meV_per_atom": 1}, "notes_on_the_results": {"notes": ["The cell's spins were started in the antiferromagnetic order that was found for ZnV2O4, with its ions' orbitals filled as in the end members. Another cell, which was started in FeV2O4's order, gave a mixing energy of 5.9 meV per atom, at x = 0.25. No other start was tried, so a lower state may exist, and a real alloy's spins may be disordered. The mixing energy is taken from each end member's own lowest state, which for FeV2O4 is ferrimagnetic.", "ZnV2O4 has no spin on some or all of the sites of Fe, whose spins were started all parallel, which needn't be their own order.", "The structure is the supercell's average, in ZnV2O4's symmetry, and the atoms lie up to 0.04 Å from its sites. A learned potential took the relaxation's first steps, and DFT finished it.", "The cell's net moment of 0.14 μB per atom doesn't count as a value, since it may depend on this one arrangement, and on how its spins were started."]}, "run_times": {"this_property": ["r²SCAN+U single point (14 atoms, 4×4×4 k-mesh, spin-polarised): 6 s on 4 vCPUs (AMD EPYC 9R45).", "r²SCAN+U search for the lowest filling of the orbitals, 5 runs (spin-polarised, light settings): from 15 s to 11 min (both of those: 28 atoms, 8 k-points) on 4 vCPUs, summing to 16 min.", "r²SCAN+U single point, 15 runs: from 5 s (14 atoms, 4×4×4 k-mesh, light settings) to 64 s (14 atoms, 4×4×4 k-mesh, spin-polarised) on 4 vCPUs, summing to 6.3 min.", "r²SCAN+U single point (28 atoms, 32 k-points, spin-polarised, light settings): 12 s on 16 vCPUs (AMD EPYC).", "r²SCAN+U relaxation, 3 runs (14 atoms, 5×5×5 k-mesh, spin-polarised): from 17 s (3 steps) to 49 s (10 steps) on 4 vCPUs (Intel Xeon), summing to 1.8 min.", "r²SCAN+U relaxation, 2 runs (spin-polarised, 2 steps): 4 s (14 atoms, 288 k-points) and 4 s (28 atoms, 150 k-points) on one H100 GPU.", "r²SCAN+U relaxation (28 atoms, 36 k-points, spin-polarised, 9 steps): 30 s on 16 vCPUs (Intel Xeon).", "r²SCAN+U single point with band energies, 3 runs (28 atoms, 150 k-points, spin-polarised): from 41 s (bands at 10 k-points) to 87 s (bands at 54 k-points) on 4 vCPUs (AMD EPYC 9R45), summing to 2.9 min.", "The learned potential PET-OMat, first guess at the structure, which DFT may not use (28 atoms): 11 s on 4 vCPUs (AMD EPYC).", "r²SCAN+U single point, 9 runs (28 atoms): from 18 s (3×3×3 k-mesh, spin-polarised, light settings) to 56 s (36 k-points, spin-polarised) on 4 vCPUs (AMD EPYC), summing to 4.8 min.", "r²SCAN+U single point, 38 runs (spin-polarised): from 15 s (14 atoms, 288 k-points) to 15 min (112 atoms, 60 k-points) on 16 vCPUs (AMD EPYC), summing to 44 min.", "r²SCAN+U relaxation, 6 runs (spin-polarised): from 41 s (28 atoms, 36 k-points, 8 steps) to 8.6 min (112 atoms, 12 k-points, 6 steps) on 16 vCPUs (AMD EPYC), summing to 18 min.", "r²SCAN+U single point with band energies, 5 runs (spin-polarised): from 15 s (14 atoms, 288 k-points, bands at 40 k-points) to 21 min (112 atoms, 60 k-points, bands at 50 k-points) on 16 vCPUs (AMD EPYC), summing to 40 min.", "The learned potential PET-OMat, relaxations of the shaken end members, with the choice of their supercell (112 atoms): 58 s on 4 vCPUs (Intel Xeon).", "icet and the learned potential PET-OMat, search for a special quasirandom structure, and its relaxation to start DFT from (112 atoms): 51 s on 4 vCPUs (Intel Xeon).", "HSE06 single point with band energies (112 atoms, 4 k-points, bands at 2 k-points, spin-polarised): 7.2 min on 32 vCPUs (AMD EPYC).", "Together these used 34 vCPU-hours and 8 s of an H100.", "Its runs, timed or not, include those on its pure end members."]}}